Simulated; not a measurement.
{"material": "amorphous Mg₅₀Si₅₀ oxynitride with 40% N", "nominal_atomic_percent": {"Mg": 22.22, "N": 22.22, "O": 33.33, "Si": 22.22}, "how_its_cells_were_made": "The learned potential PET-MAD-S 1.6 cooled 6 melts of about 99 atoms (starting temperature 3700 to 4000 K) at 82 to 87 K/ps, with its pressure corrected to DFT's, to 45% of their starting temperature, and then to 300 K in a few ps. VASP, in r²SCAN+rVV10 without spin, then relaxed each glass's atoms and volume at 0 K. Springs kept the hot anions from pairing. So fast a quench leaves more disorder than a real glass has, and the composition may really crystallise or unmix.", "cell": "Number 4 of 6. One cell's values scatter about the glass's.", "atoms_in_the_cell": {"Mg": 22, "N": 22, "O": 33, "Si": 22}, "structure": {"method": "A learned potential's quench, last relaxed in r²SCAN+rVV10 by our DFT code.", "cubic_cell_side_angstrom": 10.431, "positions_angstrom": {"Mg": [[9.27, 3.55, 0.12], [0.04, 6.43, 8.61], [1.4, 0.17, 1.7], [7.91, 4.5, 2.81], [6.59, 2.74, 0.61], [6.78, 8.5, 0.92], [9.9, 3.12, 5.21], [9.14, 9.84, 0.95], [2.29, 5.63, 0.52], [9.07, 7.72, 3.59], [5.59, 10.05, 6.51], [5.79, 10.05, 3.43], [4.24, 2.53, 6.51], [0.89, 0.9, 9.27], [7.08, 5.01, 5.62], [4.25, 7.2, 5.53], [7.37, 0.76, 8.66], [2.84, 9.67, 7.7], [0.07, 6.11, 5.4], [2.65, 1.79, 4.08], [4.44, 7.54, 8.52], [5.12, 5.03, 2.08]], "N": [[8.67, 8.05, 1.64], [9.7, 4.46, 8.51], [9.83, 0.6, 2.58], [9.28, 5.33, 1.32], [0.73, 10.21, 7.49], [6.85, 9.01, 4.97], [3.49, 3.5, 4.69], [9.71, 9.42, 5.17], [2.47, 1.83, 1.98], [7.64, 0.65, 6.66], [8.42, 6.52, 5.11], [6.15, 4.71, 3.85], [0.95, 4.33, 6.16], [0.75, 7.0, 0.16], [7.85, 8.4, 7.22], [3.17, 3.58, 0.22], [5.09, 2.88, 2.39], [0.73, 1.44, 5.05], [6.26, 7.35, 9.52], [7.83, 2.57, 9.36], [5.74, 2.12, 5.21], [8.11, 3.38, 6.44]], "O": [[3.8, 0.02, 4.15], [0.92, 2.3, 7.81], [6.28, 4.81, 0.49], [0.28, 7.43, 6.95], [5.39, 0.35, 8.37], [5.94, 6.56, 6.21], [0.63, 9.76, 0.08], [0.49, 2.4, 0.19], [2.63, 8.8, 1.29], [2.86, 0.59, 9.31], [3.8, 6.43, 1.54], [8.88, 7.14, 9.51], [2.66, 8.23, 9.15], [8.28, 1.84, 4.3], [7.82, 9.55, 9.75], [0.35, 6.52, 3.4], [1.99, 8.9, 5.69], [4.31, 8.64, 6.91], [3.5, 4.27, 7.14], [9.75, 4.14, 3.62], [6.99, 4.95, 8.33], [4.44, 5.49, 9.14], [3.42, 7.98, 3.68], [8.17, 2.75, 1.8], [2.71, 6.14, 5.42], [2.93, 1.07, 6.57], [1.84, 4.65, 8.85], [4.4, 2.71, 8.57], [4.91, 1.43, 0.32], [5.22, 8.71, 2.0], [1.36, 9.76, 3.46], [1.32, 4.43, 1.85], [7.2, 0.34, 2.21]], "Si": [[7.69, 8.11, 8.88], [0.02, 0.19, 4.11], [7.23, 7.47, 5.8], [1.3, 1.16, 6.63], [3.48, 4.12, 8.85], [8.33, 1.41, 2.71], [10.43, 5.17, 2.59], [5.15, 3.34, 4.07], [1.63, 8.42, 10.39], [2.64, 4.59, 5.73], [7.36, 2.03, 5.71], [0.69, 3.95, 7.79], [3.81, 7.94, 2.06], [2.69, 9.31, 4.3], [8.15, 3.73, 8.14], [3.96, 2.37, 1.33], [4.33, 1.2, 9.23], [9.47, 6.91, 0.69], [6.12, 5.63, 9.52], [8.12, 9.64, 5.99], [0.47, 8.93, 6.42], [1.7, 3.03, 1.03]]}}, "density": {"method": "The volume that VASP's r²SCAN+rVV10 gave after the learned potential's quench.", "known_error": "It was 4% from the measured density (root mean square) in 45 oxide glasses and dense films.", "g_per_cm3": 2.91}, "thermal_conductivity": {"method": "Calculated by the harmonic theory of Allen and Feldman, in r²SCAN+rVV10 without spin, by our plane-wave PAW DFT code. That relaxed the cell's atoms again at its volume, to 0.003 eV/Å, and found its force constants by perturbation theory, at 500 eV and Γ. They were interpolated to 4×4×4 wavevectors, with the long-ranged forces of the Born charges. A mode's diffusivity sums its couplings to the others by the heat flux, and we gave that sum's delta function a Gaussian's standard deviation of 1.5 meV, which is four spacings of the lower half of the modes. The modes have Bose–Einstein statistics, and the structure is frozen at every temperature. Anharmonicity, the long free paths of sound waves, any electrons' heat and a film's interfaces are left out.", "known_error": "It usually reads low, and it failed its check on films. For about 55 bulk oxide glasses at room temperature, it gave a median 0.8 of the measured value, and 0.65 to 1.1 for eight in ten. About a quarter of those were measured as diffusivities, which we multiplied by our own heat capacities. For 19 oxide and nitride films the median was 0.8 too, but that range was 0.5 to 1.6, and it predicted the changes between one laboratory's films no better than assuming none. In–Zn and In–Ga–Zn oxides read 0.45 to 0.75, and no oxide of Hf or Zr could be checked. Other temperatures are nearly unchecked, and the cold values can be much lower still, as Si₃N₄'s was at 100 K.", "at_300_k_w_per_m_k": 1.23, "along_x_y_and_z_at_300_k_w_per_m_k": [1.24, 1.17, 1.27], "by_temperature_w_per_m_k": {"100 K": 0.525, "150 K": 0.797, "200 K": 0.991, "250 K": 1.13, "300 K": 1.23, "400 K": 1.35, "500 K": 1.43, "600 K": 1.47}}, "dielectric_response": {"method": "Perturbation theory in r²SCAN+rVV10 by our DFT code, on a shifted 2×2×2 mesh, with the ions' part from the harmonic modes at Γ. One soft mode can dominate that part in a cell.", "known_error": "These weren't themselves checked against measurements. In 356 oxide cells both constants were a median 2% above those of a method in VASP, whose static constant erred by about 25% against measured oxides. That one was 1.6 to 1.8 times too high for five of nine films with much La or Zr, and only 0.4 to 0.6 of the four highest measured constants, those of Nb₂O₅, SrTa₂O₆, LaLuO₃ and a bismuth borate.", "electronic_dielectric_constant": 3.2, "static_dielectric_constant": 8.79, "mean_born_charges_e": {"Mg": 2.02, "N": -2.22, "O": -1.9, "Si": 3.04}}, "run_times": ["r²SCAN+rVV10 relaxation, perturbation theory with a field and Allen–Feldman sums in our DFT code (99 atoms): 489 s on 16 vCPUs (AMD EPYC)."]}